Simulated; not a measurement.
{"formula": "Sc4MgNi5", "space_group": "P4/mmm", "property": "plasma frequency and Fermi velocity", "method": {"name": "r²SCAN", "program": "The DFT code and BoltzTraP2 26.3.1", "known_error": "In our tests on 28 metals, its plasma frequencies missed the measured ones by 13% in the median and were mostly too high, most of all in the magnets Fe and FeSn, at 1.7 and 2.6 times the measured."}, "notes": ["BoltzTraP2 interpolated the bands from 144 irreducible k-points. The sums over the Fermi surface are at 300 K, without spin–orbit coupling. The plasma frequency is Drude's, unscreened. All electrons are taken to have one mean free path λ, which isn't calculated. Correlations that make electrons heavier are left out."], "values": {"plasma_frequency_eV": 5.25, "rms_fermi_velocity_1e5_m_per_s": 5.38, "resistivity_times_mean_free_path_1e-16_ohm_m2": 9.96, "lowest_plasma_frequency_eV": 4.79, "highest_plasma_frequency_eV": 5.46, "resistivity_times_mean_free_path_along_best_axis_1e-16_ohm_m2": 9.13, "resistivity_times_mean_free_path_along_worst_axis_1e-16_ohm_m2": 12.2}, "structure": {"cell": {"a": 3.133, "c": 15.526}, "sites": [["Sc", "2g", 0, 0, 0.1942], ["Sc", "2g", 0, 0, 0.3979], ["Mg", "1a", 0, 0, 0], ["Ni", "1d", 0.5, 0.5, 0.5], ["Ni", "2h", 0.5, 0.5, 0.0974], ["Ni", "2h", 0.5, 0.5, 0.2957]], "relaxed_in": "r²SCAN", "starting_structure": "a calculated one from the Alexandria database"}, "ground_state": {"method": "r²SCAN", "program": "dft", "energy_above_hull_meV_per_atom": 31, "magnetic_order": "none"}, "notes_on_the_results": {"notes": ["The plasma frequency is 5.46 eV in the ab plane and 4.79 along c, with a root mean square of 5.25. On their own k-mesh, these sums have 0.56 states per eV and atom at the Fermi level.", "The resistivity times λ is 9.13 × 10⁻¹⁶ Ω m² in the ab plane and 12.2 along c, with a harmonic mean of 9.96."]}, "run_times": {"this_property": ["r²SCAN single point with band energies (10 atoms, 324 k-points, bands at 63 k-points): 19 s on 4 vCPUs (AMD EPYC).", "r²SCAN single point with band energies, 2 runs (10 atoms, 324 k-points): 10 s (bands at 144 k-points) and 15 s (bands at 320 k-points) on 16 vCPUs (AMD EPYC).", "BoltzTraP2, band interpolation and Boltzmann transport, 2 runs (10 atoms, 8 bands): 9 s (144 irreducible k-points) and 10 s (63 irreducible k-points) on 4 vCPUs (AMD EPYC).", "Together these used 9.2 vCPU-minutes."]}}